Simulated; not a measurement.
{"formula": "Fe3Co", "space_group": "P4/nmm", "property": "magnetic moments under pressure", "method": {"name": "r²SCAN, from cells of slightly less and more volume with the shape and atoms relaxed, at 0 K", "program": "dft", "known_error": "In our tests of r²SCAN on three strongly magnetic metals, the net moment's fall with pressure was within 12% of the measured one in two of them, but three times too small in YFe₂, and in 29 crystals whose d ln m/d ln V was 1 or more, another meta-GGA found no magnetic order in half, and typically differed by a factor of two in the rest."}, "notes": ["The remaining notes are on the crystal's structure and ground state.", "r²SCAN puts the magnetic metals Cr, Fe and Co too low in energy beside many of their compounds, so one that has been made can seem unstable, most of all where that element is among its competing phases.", "r²SCAN can give a metal moments that are too large, or that the real one lacks, and can choose the wrong order."], "caution": "The crystal's structure or ground state is in some doubt; see the notes after the results.", "structure": {"origin_choice": 2, "cell": {"a": 2.839, "c": 11.459}, "sites": [["Fe", "2c", 0.25, 0.25, 0.0632], ["Fe", "2c", 0.25, 0.25, 0.3173], ["Fe", "2c", 0.25, 0.25, 0.8112], ["Co", "2c", 0.25, 0.25, 0.5605]], "relaxed_in": "r²SCAN", "starting_structure": "a calculated one from the Alexandria database"}, "values": {"log_moment_slope_with_log_volume": 0.53, "hydrostatic_bulk_modulus_GPa": 182}, "ground_state": {"method": "r²SCAN", "program": "dft", "energy_above_hull_meV_per_atom": 55, "magnetic_order": "ferromagnetic"}, "notes_on_the_results": {"notes": ["With 2% less and more volume (steps of 0.02 in ln V), and the shape and atoms relaxed, in the same magnetic order, the pressure changes by +3.83 and −3.44 GPa, which is a bulk modulus of 182 GPa. Each 1% of volume changes a by 0.32% and c by 0.36%.", "The integral of the spin density's size, which is 2.78 μB per atom, changes by −1.06% when squeezed and by +1.08% when stretched, so d ln m/d ln V is 0.53. The net moment changes by −0.084 and +0.090 μB per formula unit.", "The remaining notes are on the crystal's structure and ground state.", "Another structure of this formula, one from the Materials Project in space group P4/mmm, lies 50 meV per atom below the crystal."]}, "run_times": {"this_property": ["r²SCAN relaxation in a fixed cell, 5 runs (8 atoms, 864 k-points, spin-polarised): from 28 s to 38 s (both of those: 3 steps) on 16 vCPUs (Intel Xeon), summing to 2.7 min."]}}